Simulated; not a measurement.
{"formula": "Hf2CoAl3", "space_group": "P6_3/mmc", "property": "plasma frequency and Fermi velocity", "method": {"name": "r²SCAN", "program": "The DFT code and BoltzTraP2 26.3.1", "known_error": "In our tests on 28 metals, its plasma frequencies missed the measured ones by 13% in the median and were mostly too high, most of all in the magnets Fe and FeSn, at 1.7 and 2.6 times the measured."}, "notes": ["BoltzTraP2 interpolated the bands from 105 irreducible k-points. The sums over the Fermi surface are at 300 K, without spin–orbit coupling. The plasma frequency is Drude's, unscreened. All electrons are taken to have one mean free path λ, which isn't calculated. Correlations that make electrons heavier are left out.", "These are the figures of the magnetic order that is given, and can change much with that order.", "The remaining notes are on the crystal's structure and ground state.", "r²SCAN can give a metal moments that are too large, or that the real one lacks, and can choose the wrong order."], "values": {"plasma_frequency_eV": 2.69, "rms_fermi_velocity_1e5_m_per_s": 2.9, "resistivity_times_mean_free_path_1e-16_ohm_m2": 22.9, "lowest_plasma_frequency_eV": 2.25, "highest_plasma_frequency_eV": 3.4, "resistivity_times_mean_free_path_along_best_axis_1e-16_ohm_m2": 15.5, "resistivity_times_mean_free_path_along_worst_axis_1e-16_ohm_m2": 30.1, "spin_polarisation_of_current_percent": 30}, "structure": {"cell": {"a": 5.2, "c": 8.257}, "sites": [["Hf", "4f", "1/3", "2/3", 0.0607], ["Co", "2a", 0, 0, 0], ["Al", "6h", 0.8338, 0.6676, 0.25]], "relaxed_in": "r²SCAN", "starting_structure": "a calculated one from the Materials Project"}, "ground_state": {"method": "r²SCAN", "program": "dft", "energy_above_hull_meV_per_atom": 0, "magnetic_order": "ferromagnetic"}, "notes_on_the_results": {"notes": ["The plasma frequency is 2.25 eV in the ab plane and 3.40 along c, with a root mean square of 2.69.", "The resistivity times λ is 30.1 × 10⁻¹⁶ Ω m² in the ab plane and 15.5 along c, with a harmonic mean of 22.9.", "The mean plasma frequency is 2.17 eV for the majority spin and 1.59 eV for the minority spin, which add in squares. In these sums the two spins have 0.46 and 0.07 states per eV and atom, with root-mean-square velocities of 2.51 and 4.74 × 10⁵ m/s. With one relaxation time, the current's spin polarisation is 30%, in favour of the majority spin."]}, "run_times": {"this_property": ["r²SCAN single point with band energies, 3 runs (12 atoms, 600 k-points, spin-polarised): from 16 s (bands at 48 k-points) to 46 s (bands at 320 k-points) on 16 vCPUs (AMD EPYC), summing to 80 s.", "BoltzTraP2, band interpolation and Boltzmann transport, 2 runs (12 atoms, 15 bands): 4 s (105 irreducible k-points) and 5 s (48 irreducible k-points) on 4 vCPUs (AMD EPYC).", "Together these used 22 vCPU-minutes."]}}